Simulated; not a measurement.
{"formula": "KRaLaWO6", "space_group": "F-43m", "property": "refractive index and optical absorption", "method": {"name": "r²SCAN by independent particles, moved to HSE06's gap, without excitons, local fields, phonons or spin–orbit coupling", "program": "dft", "known_error": "In our tests on 54 crystals with direct gaps over 1.2 eV, it missed the refractive index measured below the gap by 3% on average, while Abbe numbers were about a quarter too high, and absorption near the edge was often only half the measured."}, "notes": ["If p, d or f levels of W form a band edge, spin–orbit coupling mixes them, which can brighten a weak or forbidden transition, though not one that parity forbids. r²SCAN misplaces the f levels of La, so the transitions from or to them are unreliable.", "The onsets share the error of HSE06's gap. In our tests on 25 oxides of early transition metals to which it gave 2 to 4 eV, HSE06 missed the measured gap, mostly an edge of absorption, by 0.4 eV on average, and was usually too wide.", "The remaining notes are on the crystal's structure and ground state.", "Nearly all the compounds of Ra from which the hull is built are copies of like elements' compounds, so a missing competing phase is likelier than usual.", "The gap in r²SCAN is typically 20 to 30% too narrow, by our tests."], "structure": {"cell": {"a": 8.628}, "sites": [["K", "4a", 0, 0, 0], ["Ra", "4b", 0.5, 0.5, 0.5], ["La", "4c", 0.25, 0.25, 0.25], ["W", "4d", 0.75, 0.75, 0.75], ["O", "24g", 0.5265, 0.25, 0.25]], "relaxed_in": "r²SCAN", "starting_structure": "a guess, made by putting other elements into another crystal's structure, with its cell estimated from like compounds, by learned potentials and a fit to DFT's volumes"}, "values": {"refractive_index_at_long_wavelengths": 2.05, "electronic_permittivity": 4.19, "refractive_index_at_589_nm": 2.1, "abbe_number": 25, "onset_of_direct_absorption_at_1_per_μm_eV": 4.34, "onset_above_band_gap_eV": 0.42, "onset_of_direct_absorption_at_10_per_μm_eV": 4.84, "direct_absorption_at_589_nm_per_μm": 0, "efficiency_of_an_ideal_solar_cell_0.5_μm_thick_by_direct_absorption_percent": 0.0}, "ground_state": {"method": "r²SCAN", "program": "dft", "energy_above_hull_meV_per_atom": 14, "magnetic_order": "none"}, "notes_on_the_results": {"notes": ["Every transition is moved up by 0.94 eV, which makes the least direct gap 3.95 eV, as in HSE06. The band gap in HSE06 is 3.92 eV, and without phonons nothing is absorbed between the two.", "The transition across r²SCAN's least direct gap, at X, is forbidden or nearly so: its Kane energy 2|p|²/m is under 0.01 eV. The first transition at that point whose mean Kane energy is 1 eV or more lies 1.10 eV higher.", "Direct absorption that is under 1 per μm, but can still matter in a thick piece, begins at the least direct gap of 3.95 eV.", "Up to 11 eV, the mean ε₂, smoothed by 0.1 eV, has peaks of 9.7 at 5.8 eV, 2.6 at 7.3 eV, 4.3 at 8.0 eV and 5.1 at 9.8 eV."]}, "run_times": {"this_property": ["HSE06 single point (10 atoms, 4×4×4 k-mesh): 20 s on 16 vCPUs (Intel Xeon).", "r²SCAN single point with independent-particle optics, 2 runs (10 atoms, 5×5×5 k-mesh): 17 s (1 k-point for the optics, 40 empty bands) and 77 s (56 empty bands, k·p interpolation between the k-points) on 4 vCPUs (Intel Xeon).", "Together these used 12 vCPU-minutes."]}}